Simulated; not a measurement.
{"formula": "La2Au6Ga3", "space_group": "R-3c", "property": "optical response and colour of a metal", "method": {"name": "r²SCAN", "program": "dft", "known_error": "In our tests on 21 metals, its reflectance near 633 nm missed the measured one by 4 percentage points in the median, but by 19 to 28 in copper, TiN and AuAl₂, and in an earlier test by 38 in VN."}, "notes": ["The spectrum is that of independent particles, without local fields or spin–orbit coupling. The free electrons' damping isn't calculated, but taken as 0.1 eV. The transitions between bands are smeared by 0.1 eV, and their lifetimes, which would smooth peaks and dips, are left out.", "A reflectance is a flat surface's at normal incidence, and the colour is that of its mirror reflection in daylight. They and ε are means over polarisations. The film is free-standing and has that mean ε, and the sunlight is AM1.5G. The sphere is far smaller than the wavelength, and a value for a range is a mean over photon energy.", "r²SCAN puts the filled d bands of Au too high, so any transitions from them begin too low, in a true metal by some tenths of an eV. r²SCAN misplaces the f levels of La, so the transitions from or to them are unreliable.", "The lowest plasmon is taken as the first energy at which ε₁ rises through zero with an ε₂ under 2, or under 5 if that zero is sharp. The strongest peak of energy loss can lie far higher. Over 8 eV ε₁ often grazes zero, so the plasmon can be many eV wide, and another zero could have counted. Its energy hasn't been tested against measurement."], "structure": {"cell": {"a": 8.459, "c": 21.689}, "sites": [["La", "12c", 0, 0, 0.0917], ["Au", "36f", 0.0084, 0.3612, 0.3491], ["Ga", "18e", 0.1881, 0, 0.25]], "relaxed_in": "r²SCAN", "starting_structure": "a guess, made by putting other elements into another crystal's structure, and relaxing or resizing it with learned potentials"}, "values": {"unscreened_plasma_energy_of_free_electrons_eV": 2.59, "least_unscreened_plasma_energy_over_polarisations_eV": 2.42, "polarisation_of_plasmon_and_onset": "along c", "lowest_plasmon_eV": 11.99, "interband_onset_eV": null, "reflectance_percent": {"450 nm": 50, "550 nm": 56, "633 nm": 57, "650 nm": 57}, "permittivity_at_633_nm": {"ε1": -3.5, "ε2": 20}, "interband_ε2": {"0.5 eV": 98, "0.75 eV": 62, "1 eV": 44, "1.25 eV": 30, "1.5 eV": 27, "2 eV": 20, "3 eV": 12, "5 eV": 6.9}, "plasmonic_quality_−ε1/ε2_at_633_nm": 0.18, "colour_CIELAB": {"L*": 80, "a*": 0, "b*": 5, "C*": 5}, "sunlight_absorbed_by_an_opaque_piece_percent": 39, "daylight_through_a_10_nm_film_percent": 25, "width_of_hyperbolic_range_eV": 0.0, "absorption_of_a_small_sphere_in_water_um2_per_um3": {"400 to 700 nm": 17, "700 to 1350 nm": 5.0}, "mean_interband_ε2_from_800_to_2500_nm": 48}, "ground_state": {"method": "r²SCAN", "program": "dft", "energy_above_hull_meV_per_atom": 6, "magnetic_order": "none"}, "notes_on_the_results": {"notes": ["The free electrons' plasma energy is 2.59 eV (2.4 across c and 2.9 along c). The plasmon is given for light polarised along c, where the crystal conducts best. With the transitions between bands, the lowest plasmon lies at 11.99 eV, where that polarisation's ε₁ rises through zero and ε₂, with the free electrons' part, is 1.2.", "For light polarised along c, the ε₂ of the transitions between bands is already over 1 at 0.3 eV, the lowest energy that is looked at, so no onset is given. A clear window, in which it stays under 1 just above the plasmon, is looked for only where the plasmon lies under 5 eV.", "The absorption of a small sphere of it in water has no strong, clear peak between 0.5 and 5 eV, but rises to 75 μm² per μm³ by 5 eV. The sphere's plasmon needs ε₁ near −3.5 and a small ε₂."]}, "run_times": {"this_property": ["r²SCAN single point with independent-particle optics (22 atoms, 5×5×5 k-mesh, 352 bands, k·p interpolation between the k-points): 2.2 min on 16 vCPUs (Intel Xeon)."]}}